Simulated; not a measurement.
{"formula": "Sc6GeSb2Te3", "space_group": "C2/m", "property": "Bader charges", "method": {"name": "r²SCAN, with Bader's analysis of the density", "program": "our DFT code", "known_error": "In our tests on over 100 crystals, our DFT code's and VASP's mean charges of an element differed by 0.01 e in the median, and by about 0.3 e at most, in perchlorates, where our DFT code's match a calculation with all the electrons."}, "notes": ["A Bader charge is not an oxidation state: in a salt it's usually smaller, and in an alloy it also counts how the atoms share the space.", "Our own script averages the atoms' charges, and gives any maximum of the density on a bond between two like atoms of a non-metal or metalloid to those atoms.", "Electrons between the atoms, as in an electride, count as an atom's unless the density has a maximum there.", "The values leave out spin–orbit coupling."], "values": {"mean_charges_e": {"Sc": 1.58, "Ge": -2.03, "Sb": -1.68, "Te": -1.36}, "mean_basin_volumes_Å3": {"Sc": 12.3, "Ge": 33.3, "Sb": 37.8, "Te": 38.5}}, "structure": {"cell": {"a": 18.029, "b": 4.106, "c": 8.291, "beta": 103.6}, "sites": [["Sc", "4i", 0.1533, 0, 0.0818], ["Sc", "4i", 0.1673, 0, 0.5756], ["Sc", "4i", 0.4991, 0, 0.7786], ["Ge", "2a", 0, 0, 0], ["Sb", "4i", 0.3333, 0, 0.6678], ["Te", "2c", 0, 0, 0.5], ["Te", "4i", 0.3305, 0, 0.1657]], "relaxed_in": "r²SCAN", "starting_structure": "a calculated one from the Alexandria database"}, "ground_state": {"method": "r²SCAN", "program": "our DFT code", "energy_above_hull_meV_per_atom": 17, "magnetic_order": "none"}, "run_times": {"this_property": ["Our DFT code, r²SCAN single point with Bader charges (12 atoms, 288 k-points): 18 s on 16 vCPUs (AMD EPYC)."]}}